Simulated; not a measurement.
{"material": "HfO2 with Ba on 3.12% of the cation sites and compensating vacancies on 1.56% of the O sites, as a (111) film at 0% biaxial strain", "series": ["Fluorite oxides with 1 Ba on cation sites and 1 anion vacancy, in a cell of 32 formula units, as a (111) film at 0% strain: the host changes", "HfO2 with 1 X on cation sites and 1 anion vacancy, in a cell of 32 formula units, as a (111) film at 0% strain: the element X changes", "HfO2 with n Ba on cation sites and n anion vacancies, in a cell of 32 formula units, as a (111) film at 0% strain: the number n changes", "HfO2 with 1 Ba on cation sites and 1 anion vacancy, in a cell of 32 formula units, as a (111) film: the strain changes"], "method": "Plane-wave PAW DFT in our DFT code, with static nuclei, in a neutral periodic cell of 32 formula units, Hf31BaO63. Structures were searched with the learned potential PET-MAD, which also proposed the steps, and relaxed on r²SCAN+rVV10's forces at the k-point (¼, ¼, ¼). Values in r²SCAN, PBEsol and LDA are each relaxed again in that functional, on its own lattice, and HSE06's are single points on the r²SCAN+rVV10 structures. Energies, gaps and charges are taken on four k-points that include Γ, after a search for lower electronic states, which also tries spin in the main method, and in the others if the gap is narrow. A gap is between the last filled and the first empty level there, a defect's included. The smooth cutoff is centred at 570 eV, or 510 eV in HSE06. The film is a bulk cell with no surfaces, whose plane is held at this strain from the same composition's stress-free polar phase (positive is tensile). It can stretch and shear out of that plane. The polar phase's long axis is a, its polar and spacer layers alternate along b, and its polar axis is c. Space groups are those of the pure oxides. Each phase was tested for a plateau by relaxing its atoms further, towards 0.001 eV/Å, and then its cell if they moved, and any fall of over 0.5 meV per formula unit was kept. The cations are in one fixed quasi-random arrangement. Coordinations are Hoppe's effective ones, with their weighted bond lengths. PET-MAD tried each compensating vacancy or guest anion on each site in turn, separately in each stress-free phase. The search for the tetragonal phase leans against forms in which Hf and Zr lose their eighth bond, and of two searches for a sevenfold phase, one that keeps it whole is preferred to one that half collapses. Each rival phase is clamped to the same plane, in the lowest of the orientations that fit it best. The polar phase has the film's named orientation, and is listed again in its own lowest one, which is the fair match for its rivals. Lattices are in the first one's axes. The orientations that are tried follow the pure phase's shape and symmetry, so with dopants or vacancies an untried one can lie lower. The other methods keep the main one's orientations, which needn't be their lowest, as the functionals differ in how far they favour a denser one. A phase that wasn't found may last in an orientation that fits less well. Two cells' levels are lined up by the mean electrostatic potential at their O atoms. There is no vibrational, surface or interface energy.", "known_errors": ["The checks against measurements give mean differences, for r²SCAN+rVV10 unless another method is named. Our marks were set beforehand. A value's is in brackets, and changes between compositions or stresses have to be within 50% of their size, with 80% going the right way.", "The polar phase's lattice constants, against measured ones of HfO2 with Ce, Y or Zr and of ZrO2: 0.6% off on 16 values (mark 1%). This met our marks.", "The HSE06 gap, against a film of Hf0.5Zr0.5O2: 6% too high on 1 value (mark 10%). This met our marks.", "The tetragonal phase's energy over the monoclinic's at 0 K, against the heats of that change in hot HfO2 and ZrO2: 28% too high on 2 values (mark 30%); the change is 98% off. This missed our marks.", "Whether the dopants with which one lab found a high remanent polarisation (Y, La, Sr, Ba, Nd, Sm and Er) favour polar over monoclinic HfO2, at 6.25%, more than those with a low one (Al, Ga, In, Mg, Co and Ni): 42 of 42 pairs go the right way. This met our marks. The order within either group wasn't tested.", "Which way HfO2's phases move with more Y, Sr, Ba, Mg or Ce, against experiment: 5 of 6 go the right way. This met our marks. The wrong one is Mg's.", "Other dopants weren't checked, nor the effects of vacancies or strain.", "VASP's r²SCAN+rVV10 differs by 6% on 23 energies (of 36 meV per formula unit on average).", "In undoped crystals, on 33 energies (of 47 meV per formula unit on average), the differences from the RPA are 6% for r²SCAN+rVV10, 33% for r²SCAN, 13% for PBEsol, 35% for LDA and 50% for HSE06.", "A doped cell's stress-free phases are searched twice, the second time harder. So a lower form may remain.", "Another quasi-random arrangement of the dopants changed 84 energies between phases by 24% on average, and 28 meV per formula unit at most."], "doubts": ["Some of these results are doubtful; see the notes after them."], "energy_over_the_polar_phase_meV_per_formula_unit": {"monoclinic (P2₁/c)": {"r²SCAN+rVV10": 55.3, "r²SCAN": 33.0, "PBEsol": 43.2, "LDA": 65.8, "HSE06": 17.1, "methods_agree_on_the_sign": "yes"}, "antipolar orthorhombic (Pbca)": {"r²SCAN+rVV10": -19.1, "r²SCAN": -16.6, "PBEsol": -16.4, "LDA": -17.1, "HSE06": -16.9, "methods_agree_on_the_sign": "yes"}, "tetragonal (P4₂/nmc)": {"r²SCAN+rVV10": 51.1, "r²SCAN": 53.4, "PBEsol": 44.2, "LDA": 37.3, "HSE06": 46.7, "methods_agree_on_the_sign": "yes"}, "best-oriented polar": {"r²SCAN+rVV10": 0.0, "r²SCAN": 0.0, "PBEsol": 0.0, "LDA": 0.0, "HSE06": 0.0, "methods_agree_on_the_sign": "too close to tell"}}, "lowest_of_these": {"r²SCAN+rVV10": "antipolar", "r²SCAN": "antipolar", "PBEsol": "antipolar", "LDA": "antipolar", "HSE06": "antipolar"}, "changes": {"from": "HfO2 with Ba on 3.12% of the cation sites and compensating vacancies on 1.56% of the O sites, stress-free", "the monoclinic (P2₁/c) phase's energy over that of the polar phase in the film's named orientation, in meV per formula unit": {"r²SCAN+rVV10": 84.2, "r²SCAN": 78.0, "PBEsol": 87.4, "LDA": 99.0, "HSE06": 69.7, "methods_agree_on_the_sign": "yes"}, "the antipolar orthorhombic (Pbca) phase's energy over that of the polar phase in the film's named orientation, in meV per formula unit": {"r²SCAN+rVV10": 0.8, "r²SCAN": 0.8, "PBEsol": 0.7, "LDA": 0.8, "HSE06": -1.2, "methods_agree_on_the_sign": "too close to tell"}, "the tetragonal (P4₂/nmc) phase's energy over that of the polar phase in the film's named orientation, in meV per formula unit": {"r²SCAN+rVV10": -5.6, "r²SCAN": -4.9, "PBEsol": -5.5, "LDA": -6.5, "HSE06": -4.5, "methods_agree_on_the_sign": "yes", "note": "In the other case the tetragonal cell has lost many of its eighth bonds."}, "the polar phase's gap, in eV": {"r²SCAN+rVV10": 0.01, "r²SCAN": 0.0, "PBEsol": 0.0, "LDA": 0.01, "HSE06": 0.0, "methods_agree_on_the_sign": "too close to tell"}, "the polar phase's last filled and first empty levels, in eV": {"HSE06": [0.0, 0.0]}}, "phases": {"polar orthorhombic (Pca2₁)": {"search": "PET-MAD relaxed 17 starts, of which 17 kept this phase, and r²SCAN+rVV10 refined 1.", "r²SCAN+rVV10": {"a_b_c_A": [5.253, 5.02, 5.066], "volume_per_cation_site_A3": 33.4, "by_element": {"Ba": {"coordination": 6.9, "bond_A": 2.589, "bader_charge_e": 1.52}, "Hf": {"coordination": 6.7, "bond_A": 2.128, "bader_charge_e": 2.73}, "O": {"coordination": 3.3, "bond_A": 2.128, "bader_charge_e": -1.36}}, "mean_anion_shifts_from_fluorite_A": {"tetragonal_along_a": 0.351, "polar_along_c": 0.29, "antipolar_along_c": 0.29}, "mean_stress_in_the_plane_GPa": -0.2, "rms_shift_from_the_pure_phase_A": 0.13}, "r²SCAN": {"a_b_c_A": [5.268, 5.034, 5.084]}, "PBEsol": {"a_b_c_A": [5.249, 5.021, 5.065]}, "LDA": {"a_b_c_A": [5.202, 4.98, 5.019]}, "gap_eV": {"r²SCAN+rVV10": 4.5, "r²SCAN": 4.52, "PBEsol": 3.93, "LDA": 3.91, "HSE06": 5.58}, "lowest_sites_found": [{"what": "anion vacancy", "bonded_sites": ["Ba", "Hf", "Hf"], "nearest_dopant_A": 2.0}]}, "monoclinic (P2₁/c)": {"search": "PET-MAD relaxed 18 starts, of which 18 kept this phase, and r²SCAN+rVV10 refined 2.", "r²SCAN+rVV10": {"a_b_c_A": [5.073, 5.159, 5.41], "angles_deg": [84.9, 88.2, 90.5], "volume_per_cation_site_A3": 35.24, "by_element": {"Ba": {"coordination": 5.9, "bond_A": 2.544, "bader_charge_e": 1.54}, "Hf": {"coordination": 6.1, "bond_A": 2.11, "bader_charge_e": 2.73}, "O": {"coordination": 3.1, "bond_A": 2.115, "bader_charge_e": -1.36}}, "mean_stress_in_the_plane_GPa": 2.2}, "r²SCAN": {"a_b_c_A": [5.083, 5.173, 5.436], "angles_deg": [84.8, 88.2, 90.5]}, "PBEsol": {"a_b_c_A": [5.075, 5.158, 5.409], "angles_deg": [84.9, 88.2, 90.4]}, "LDA": {"a_b_c_A": [5.037, 5.117, 5.349], "angles_deg": [85.0, 88.2, 90.3]}, "gap_eV": {"r²SCAN+rVV10": 4.47, "r²SCAN": 4.5, "PBEsol": 3.91, "LDA": 3.87, "HSE06": 5.54}, "last_filled_and_first_empty_levels'_shifts_from_the_polar_phase_eV": {"HSE06": [-0.02, -0.05]}, "lowest_sites_found": [{"what": "anion vacancy", "bonded_sites": ["Ba", "Hf", "Hf"], "nearest_dopant_A": 2.1}]}, "antipolar orthorhombic (Pbca)": {"search": "PET-MAD relaxed 19 starts, of which 19 kept this phase, and r²SCAN+rVV10 refined 2.", "r²SCAN+rVV10": {"a_b_c_A": [5.249, 5.01, 5.08], "angles_deg": [90.0, 89.9, 90.1], "volume_per_cation_site_A3": 33.4, "by_element": {"Ba": {"coordination": 7.3, "bond_A": 2.617, "bader_charge_e": 1.54}, "Hf": {"coordination": 6.7, "bond_A": 2.132, "bader_charge_e": 2.73}, "O": {"coordination": 3.3, "bond_A": 2.131, "bader_charge_e": -1.37}}, "mean_stress_in_the_plane_GPa": 1.2}, "r²SCAN": {"a_b_c_A": [5.261, 5.026, 5.095], "angles_deg": [90.0, 90.0, 90.2]}, "PBEsol": {"a_b_c_A": [5.246, 5.011, 5.078], "angles_deg": [90.0, 89.9, 90.1]}, "LDA": {"a_b_c_A": [5.201, 4.966, 5.033], "angles_deg": [90.0, 89.9, 90.1]}, "gap_eV": {"r²SCAN+rVV10": 4.68, "r²SCAN": 4.7, "PBEsol": 4.12, "LDA": 4.08, "HSE06": 5.83}, "last_filled_and_first_empty_levels'_shifts_from_the_polar_phase_eV": {"HSE06": [-0.09, 0.16]}, "lowest_sites_found": [{"what": "anion vacancy", "bonded_sites": ["Ba", "Hf", "Hf"], "nearest_dopant_A": 2.0}]}, "tetragonal (P4₂/nmc)": {"search": "PET-MAD relaxed 19 starts, of which 19 kept this phase, and r²SCAN+rVV10 refined 4.", "r²SCAN+rVV10": {"a_b_c_A": [5.092, 5.098, 5.118], "angles_deg": [88.6, 91.3, 91.0], "volume_per_cation_site_A3": 33.19, "by_element": {"Ba": {"coordination": 8.5, "bond_A": 2.628, "bader_charge_e": 1.54}, "Hf": {"coordination": 6.8, "bond_A": 2.139, "bader_charge_e": 2.73}, "O": {"coordination": 3.4, "bond_A": 2.143, "bader_charge_e": -1.37}}, "mean_stress_in_the_plane_GPa": -0.7, "rms_shift_from_the_pure_phase_A": 0.37, "share_of_Hf_and_Zr_with_eight_bonds_of_those_that_vacancies_allow": 0.52}, "r²SCAN": {"a_b_c_A": [5.105, 5.112, 5.134], "angles_deg": [88.6, 91.4, 91.0]}, "PBEsol": {"a_b_c_A": [5.089, 5.096, 5.115], "angles_deg": [88.6, 91.3, 91.0]}, "LDA": {"a_b_c_A": [5.046, 5.052, 5.069], "angles_deg": [88.7, 91.3, 91.0]}, "gap_eV": {"r²SCAN+rVV10": 4.78, "r²SCAN": 4.79, "PBEsol": 4.23, "LDA": 4.2, "HSE06": 5.96}, "last_filled_and_first_empty_levels'_shifts_from_the_polar_phase_eV": {"HSE06": [-0.02, 0.36]}, "lowest_sites_found": [{"what": "anion vacancy", "bonded_sites": ["Ba", "Hf", "Hf", "Hf"], "nearest_dopant_A": 2.1}]}, "non-polar orthorhombic (Pbcn)": {"search": "PET-MAD relaxed 2 starts, of which 0 kept this phase, and r²SCAN+rVV10 refined 1.", "not_found": "In r²SCAN+rVV10 it relaxed to a structure nearer to the monoclinic phase. It ended 0.22 Å rms from the pure monoclinic phase, with 0 atoms over 0.7 Å from its sites, and 35% of the way to the Pbcn phase. That end lies at +40.7 meV per formula unit from the polar phase."}, "best-oriented polar": {"search": "PET-MAD relaxed 21 starts, of which 21 kept this phase, and r²SCAN+rVV10 refined 2.", "r²SCAN+rVV10": {"a_b_c_A": [5.253, 5.02, 5.066], "volume_per_cation_site_A3": 33.4, "by_element": {"Ba": {"coordination": 6.9, "bond_A": 2.589, "bader_charge_e": 1.52}, "Hf": {"coordination": 6.7, "bond_A": 2.128, "bader_charge_e": 2.73}, "O": {"coordination": 3.3, "bond_A": 2.128, "bader_charge_e": -1.36}}, "mean_stress_in_the_plane_GPa": -0.2}, "r²SCAN": {"a_b_c_A": [5.268, 5.034, 5.084]}, "PBEsol": {"a_b_c_A": [5.249, 5.021, 5.065]}, "LDA": {"a_b_c_A": [5.202, 4.98, 5.019]}, "gap_eV": {"r²SCAN+rVV10": 4.5, "r²SCAN": 4.52, "PBEsol": 3.93, "LDA": 3.91, "HSE06": 5.58}, "last_filled_and_first_empty_levels'_shifts_from_the_polar_phase_eV": {"HSE06": [0.0, 0.0]}}}, "r²SCAN+rVV10_structure_of_the_polar_phase": {"cell_A": [[10.505, 0.002, -0.008], [0.0, 10.04, -0.008], [0.0, 0.002, 10.133]], "fractional_positions": {"Ba": "0.9919 0.9662 0.9884", "Hf": "0.0200 0.0108 0.4984; 0.9869 0.2398 0.2449; 0.9860 0.2439 0.7508; 0.0175 0.5171 0.0026; 0.0192 0.5040 0.4973; 0.9842 0.7395 0.2607; 0.9901 0.7333 0.7291; 0.2328 0.0125 0.2520; 0.2366 0.0125 0.7500; 0.2612 0.2390 0.9985; 0.2674 0.2415 0.4995; 0.2347 0.5113 0.2492; 0.2358 0.5086 0.7522; 0.2736 0.7441 0.0009; 0.2723 0.7449 0.5021; 0.5170 0.0133 0.0005; 0.5192 0.0127 0.4992; 0.4822 0.2430 0.2492; 0.4844 0.2426 0.7500; 0.5117 0.5059 0.0015; 0.5177 0.5092 0.5023; 0.4830 0.7439 0.2531; 0.4865 0.7438 0.7506; 0.7355 0.0155 0.2475; 0.7353 0.0146 0.7455; 0.7654 0.2468 0.0013; 0.7707 0.2425 0.4988; 0.7338 0.5071 0.2545; 0.7357 0.5096 0.7535; 0.7468 0.7365 0.0124; 0.7648 0.7443 0.5036", "O": "0.1355 0.1486 0.1289; 0.1199 0.1494 0.3757; 0.1332 0.1460 0.6214; 0.1269 0.1601 0.8667; 0.0666 0.4167 0.1800; 0.1864 0.4112 0.4296; 0.0687 0.4143 0.6795; 0.1857 0.4199 0.9350; 0.1323 0.6553 0.1250; 0.1196 0.6443 0.3768; 0.1370 0.6451 0.6222; 0.1126 0.6558 0.8736; 0.0691 0.9106 0.2242; 0.1928 0.9180 0.4482; 0.0646 0.9141 0.6937; 0.2094 0.9086 0.9242; 0.3838 0.1062 0.1228; 0.3700 0.1068 0.3748; 0.3858 0.1078 0.6241; 0.3710 0.1062 0.8739; 0.3175 0.3425 0.1819; 0.4361 0.3409 0.4324; 0.3178 0.3424 0.6807; 0.4326 0.3405 0.9295; 0.3836 0.6056 0.1273; 0.3686 0.6068 0.3760; 0.3862 0.6063 0.6263; 0.3672 0.6079 0.8752; 0.3203 0.8430 0.1824; 0.4383 0.8421 0.4313; 0.3217 0.8408 0.6817; 0.4506 0.8368 0.9350; 0.6293 0.1489 0.1234; 0.6200 0.1467 0.3727; 0.6343 0.1497 0.6227; 0.6143 0.1443 0.8742; 0.5672 0.4100 0.1807; 0.6844 0.4110 0.4318; 0.5697 0.4141 0.6848; 0.6845 0.4174 0.9328; 0.6273 0.6424 0.1324; 0.6169 0.6474 0.3799; 0.6367 0.6467 0.6305; 0.6142 0.6437 0.8795; 0.5742 0.9077 0.1767; 0.6880 0.9130 0.4304; 0.5698 0.9127 0.6798; 0.7078 0.9148 0.9315; 0.8713 0.1180 0.1291; 0.8722 0.1032 0.3748; 0.8857 0.1067 0.6222; 0.8547 0.1301 0.8630; 0.8199 0.3478 0.1799; 0.9356 0.3399 0.4266; 0.8179 0.3455 0.6743; 0.9299 0.3586 0.9233; 0.8784 0.6089 0.1247; 0.8657 0.6065 0.3772; 0.8837 0.6001 0.6236; 0.8695 0.6464 0.8779; 0.8249 0.8460 0.1741; 0.9385 0.8322 0.4475; 0.8214 0.8424 0.6856"}}, "notes_on_the_results": {"doubts": ["The cell that is listed as the monoclinic phase is strongly distorted, and lies 27% of the way to the polar phase.", "The cell that is listed as tetragonal is so only on average. It has distorted with the cell's own period, and only 52% of the Hf and Zr that could have eight bonds keep them. An undistorted tetragonal phase would lie higher."]}, "run_times": ["one phase's search with PET-MAD, and its r²SCAN+rVV10 relaxations in our DFT code, 5 runs (95 atoms): 402 to 1,576 s each on 4 vCPUs (AMD EPYC).", "one phase's search with PET-MAD, and its r²SCAN+rVV10 relaxations in our DFT code, 5 runs (95 atoms): 531 to 2,092 s each on 8 vCPUs (AMD EPYC).", "tighter r²SCAN+rVV10 relaxations of the phases in our DFT code, 6 runs (95 atoms): 55 to 137 s each on 8 vCPUs (AMD EPYC, Intel Xeon).", "one phase's r²SCAN+rVV10 relaxations in our DFT code as a clamped film, with starts and steps from PET-MAD, 6 runs (95 atoms): 245 to 612 s each on 8 vCPUs (AMD EPYC, Intel Xeon).", "r²SCAN+rVV10 single points in our DFT code, with a search for lower electronic states and Bader charges (95 atoms): 2,188 s on 8 vCPUs (Intel Xeon).", "the phases, bands and saddle relaxed again in r²SCAN, in our DFT code, with steps from PET-MAD (95 atoms): 2,550 s on 8 vCPUs (Intel Xeon).", "tighter r²SCAN relaxations of the phases in our DFT code (95 atoms): 279 s on 8 vCPUs (AMD EPYC).", "r²SCAN single points in our DFT code, with a search for lower electronic states (95 atoms): 3,041 s on 8 vCPUs (Intel Xeon).", "the phases, bands and saddle relaxed again in PBEsol, in our DFT code, with steps from PET-MAD (95 atoms): 1,641 s on 8 vCPUs (AMD EPYC).", "tighter PBEsol relaxations of the phases in our DFT code (95 atoms): 736 s on 8 vCPUs (Intel Xeon).", "PBEsol single points in our DFT code, with a search for lower electronic states (95 atoms): 303 s on 8 vCPUs (Intel Xeon).", "the phases, bands and saddle relaxed again in LDA, in our DFT code, with steps from PET-MAD (95 atoms): 2,850 s on 8 vCPUs (Intel Xeon).", "tighter LDA relaxations of the phases in our DFT code (95 atoms): 223 s on 8 vCPUs (Intel Xeon).", "LDA single points in our DFT code, with a search for lower electronic states (95 atoms): 204 s on 8 vCPUs (AMD EPYC).", "HSE06 single points in our DFT code, with a search for lower electronic states (95 atoms): 3,108 s on 16 vCPUs (AMD EPYC).", "r²SCAN+rVV10 single points in our DFT code, with a search for lower electronic states (95 atoms): 188 s on 8 vCPUs (AMD EPYC).", "HSE06 single points in our DFT code, with a search for lower electronic states (95 atoms): 75 s on one H100."]}